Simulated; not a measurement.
{"formula": "Sc2Mg3Cu2", "space_group": "Cmmm", "property": "plasma frequency and Fermi velocity", "method": {"name": "r²SCAN", "program": "The DFT code and BoltzTraP2 26.3.1", "known_error": "In our tests on 28 metals, its plasma frequencies missed the measured ones by 13% in the median and were mostly too high, most of all in the magnets Fe and FeSn, at 1.7 and 2.6 times the measured."}, "notes": ["BoltzTraP2 interpolated the bands from 1758 irreducible k-points. The sums over the Fermi surface are at 300 K, without spin–orbit coupling. The plasma frequency is Drude's, unscreened. All electrons are taken to have one mean free path λ, which isn't calculated. Correlations that make electrons heavier are left out."], "structure": {"cell": {"a": 4.231, "b": 19.991, "c": 3.259}, "sites": [["Sc", "4i", 0, 0.1775, 0], ["Mg", "2a", 0, 0, 0], ["Mg", "4j", 0, 0.4186, 0.5], ["Cu", "4j", 0, 0.2853, 0.5]], "relaxed_in": "r²SCAN", "starting_structure": "a calculated one from the Alexandria database"}, "values": {"plasma_frequency_eV": 3.79, "rms_fermi_velocity_1e5_m_per_s": 4.11, "resistivity_times_mean_free_path_1e-16_ohm_m2": 16.0, "lowest_plasma_frequency_eV": 2.85, "highest_plasma_frequency_eV": 4.35, "resistivity_times_mean_free_path_along_best_axis_1e-16_ohm_m2": 13.0, "resistivity_times_mean_free_path_along_worst_axis_1e-16_ohm_m2": 23.4}, "ground_state": {"method": "r²SCAN", "program": "dft", "energy_above_hull_meV_per_atom": 11, "magnetic_order": "none"}, "notes_on_the_results": {"notes": ["The plasma frequency is 4.35 eV along a, 4.00 along c and 2.85 along b, with a root mean square of 3.79. On their own k-mesh, these sums have 0.64 states per eV and atom at the Fermi level.", "The resistivity times λ is 13.0 × 10⁻¹⁶ Ω m² along a, 14.9 along c and 23.4 along b, with a harmonic mean of 16.0."]}, "run_times": {"this_property": ["r²SCAN single point with band energies (7 atoms, 324 k-points, bands at 108 k-points): 18 s on 4 vCPUs (AMD EPYC).", "r²SCAN single point with band energies, 7 runs (7 atoms, 324 k-points): from 7 s (bands at 276 k-points) to 15 s (bands at 879 k-points) on 16 vCPUs (AMD EPYC), summing to 79 s.", "BoltzTraP2, band interpolation and Boltzmann transport, 4 runs (7 atoms, 8 bands): from 6 s (108 irreducible k-points) to 19 s (1,758 irreducible k-points) on 4 vCPUs (Intel Xeon), summing to 41 s.", "Together these used 25 vCPU-minutes."]}}